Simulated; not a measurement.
{"film": "Ni2Si", "face": "δ-Ni₂Si(100)", "precursor": "Ni(iPr-dad)2", "co_reactants": ["Si2H6"], "abbreviations": {"iPr-dad": "1,4-diisopropyl-1,4-diazabutadiene, C8H16N2"}, "about": "A calculated cycle of thermal atomic layer deposition (ALD), in growth on one face of the film itself, so it says nothing of nucleation on another material. Its values are calculated, and use a measurement only where they say so. The precursor and the process may never have been tried, and volatility wasn't calculated. * marks an adsorbed species, (g) a gas and (s) a solid. Formulas show which atoms are joined, and no multiple bonds.", "caveat": "In rev-vdW-DF2's tests of this slab with Cl, CO and an adatom, a finer k-mesh than the energies' moved an energy of adsorption by up to 0.007 eV (0.5%), a wider cell (where the site was the same) by 0.009 eV (0.7%), and more held layers by 0.07 eV (5.0%), where the percentages are of those energies' mean size. The film is taken to be this form of the crystal, though it may grow in another, or be amorphous.", "series": ["Thermal ALD on δ-Ni₂Si(100) with Si2H6, in which the metal's precursor changes", "Thermal ALD on δ-Ni₂Si(100) from Ni(iPr-dad)2, in which the co-reactant changes", "Thermal ALD from Ni(iPr-dad)2 and Si2H6, in which the film or its face changes"], "conditions": "Ni(iPr-dad)2 at 10 Pa for 2 s, then Si2H6 at 100 Pa for 10 s, each followed by 5 s in vacuum.", "method": {"slab": "The slab was cut from the crystal at rev-vdW-DF2's lattice (a = 5.016, b = 3.715, c = 7.040 Å), and is 6.9 Å thick, with its lowest 44% of atoms held and Ni outermost. In rev-vdW-DF2 it had the lowest surface energy, by only 1 to 3%, of 57 endings of 9 low-index faces that aren't polar, each in its smallest cell, at chemical potentials midway between those of the film's equilibria with its two neighbouring solids.", "dft": "Plane-wave PAW DFT in our DFT code. Each adsorbed fragment and each step was calculated alone on a slab about 11 to 14 Å wide. Learned potentials proposed poses and paths, and rev-vdW-DF2 gave the structures and the adsorbates' harmonic vibrations. r²SCAN+rVV10, optB88-vdW and RPBE are single points on those. optB88-vdW is close kin to rev-vdW-DF2, so their agreement shows little. RPBE has no dispersion, and can leave a molecule unbound on those structures, which acts as a false barrier to its landing, so its kinetics means little for bulky precursors.", "network": "The steps were listed by rule: the loss of each ligand, the scissions of small fragments, chosen transfers of H and of ligands, and the ways to volatile products. A step outside that list may be faster. A metal complex or silane that any of our cycles doses is taken only in the pose in which it lands, even where a step makes it on the face. Some have a form that is lower by 0.2 to about 2 eV, so such a step can be far too slow. A larger ligand breaks down only by the one or two routes that a rough search with the learned potential PET-MAD found easiest, and takes H in one order. That choice matters: for one Ru precursor, adding other cycles' carbon fragments cut the growth 7 to 600 times, and the precursor's own deposition thousands of times.", "rates": "Harmonic transition-state theory, on the adsorbates' own modes less a saddle's lowest, with those under 50 cm⁻¹ raised to that, and ideal gases with their full entropy. There's no tunnelling, and equivalent paths count once. Diffusion and a molecule's landing in its adsorbed state are assumed to have no barrier. An atom joins or leaves a solid, with no barrier, as a bare adatom. On a flat face a lone one usually lies well above the solid, so the last ligand may leave more easily at a real step or island. A metal atom can also do so with one of the face's O, as at a kink, and in a further run with one halogen. Either can give etching, which may or may not be real. Where DFT's layers of a compound film's own elements, or of Al or Zn, gather into islands, atoms also pass straight between those and the solids, which can speed etching as well as growth, though a step's values are a lone adatom's. Other atoms first have to leave theirs.", "simulation": "Our own mean-field rate equations, with 15 sites a nm² and nothing fitted to measurements, ran from the clean face for up to 100 cycles. Residues can go on building up for thousands, so even a growth that isn't marked as still changing may later fall, or stop. By-products never return, one with a metal, Si or B but no C or H leaves no faster than its vapour pressure in that functional allows (where it isn't also a reactant, and the calculated solids and 100 Pa of O2 can make it up; RPBE's is often many powers of ten above the others', and can give false etching), and the face keeps its structure. In a cycle, residues stay on top and block the face, and a solid that their chemical potentials favour is only noted. The precursor was also run by itself, on the steps that all its cycles on this face share, and once more with its metal's carbides, nitrides, oxides and phosphides free to grow and one atomic layer of the film within reach. Any carbon of its own can also become graphite, with no barrier, in a third such run, and in no other. In those three its own O, and its N except on a nitride, are crowded as its other fragments are. No other solid has a surface of its own, so the model can miss the growth of an oxide that ends a real window. The cycles ended sooner only where they repeated exactly, or were very slow to integrate. Any others are marked as still changing if their deposit varied by over 5% plus 0.005 atoms a nm² in the last 30, unless they swing. A swing's mean can depend on the time steps. The metal and each calculated compound of the film's two elements can grow, with no barrier to nucleation or to mixing, though a bare metal atom reaches a compound only through its pure solid, and one atomic layer of the earlier film can react in each cycle, or in the whole of a reactant's run by itself. Many windows rest on that depth. Si or B that nothing takes up stays adsorbed, so its dose limits itself by assumption. Bare foreign adatoms that are under 1e-20 a site name no solid, unless the face also holds islands of them, or bare carbon chains.", "crowding": "A fragment's binding weakens as in DFT's layers of it, or of one with the same two or more atoms other than H, and steeply beyond the densest, which a small cell can make too sharp for a large ligand. Any other, and NH3, is raised by the layer's spreading pressure times its van der Waals footprint, and if it's volatile by at most its binding. Any attraction in DFT's layers is left out, unless single atoms gather into islands. A gas with a calculated vapour pressure counts as volatile above 1e-4 Pa, a sharp switch that can itself start or stop the growth. Only this cycle's own layers lend their curves, so another cycle on this face may crowd the same fragment differently. A molecule that may lie on top of the layer takes almost no room, so one that evaporates slowly can pile up past a layer. A metal complex's saddle is raised as its reactants are, and any other by the mean of its two sides. There are no hydrogen bonds between unlike species, so NH3 and H2O are hindered too much. In 5678 of our rev-vdW-DF2 calculations of a fragment or a saddle in a layer of another, made after this rule was chosen, the mean rise was 0.52 eV, and 0.80 eV by this rule, whose mean error was 0.50 eV (77% of the rises' mean size). 40% of those layers were of O, CO, Cl or F, and 75% on pure metals. A full layer can jam, since a step's products need their whole size in it, which can give a false lack of growth. Growth can be very sensitive to those sizes: making one residue 7% smaller cut one cycle's a hundredfold, and giving fragments that differ only in H their own sizes, in place of one, moved some onsets by over 200 K, in several functionals alike. The model also assumes that H crowds only H, that bare metal atoms crowd only each other, that a co-reactant's own O, N, halogen, Si, B, Al or Zn species crowd only each other (but for O beside a halide or oxide precursor), and that all the rest crowd each other. In DFT's layers those groups do crowd each other. The assumption stands in for a real layer's defects and for reactions on top of it, so the groups' amounts can add up to more than a real face holds. One further run has a single group. Where a layer was calculated in two cells, and its lone fragment binds more strongly in the wider one than in the narrower, that gain is left out, as is any smaller repulsion."}, "checks_against_measurements": ["This model missed our pass mark against published processes (70% of each outcome right, and temperatures within 50 K, better than guessing their median and 75% in order). So did an earlier version, whose cases guided its changes. It ran at its own doses, on flat faces, and is fitted to no case, but wasn't built blind to any. Growth counted, self-limited or not, at any temperature that the paper tried, unless one foreign solid stayed favoured. The figures are rev-vdW-DF2's. Its new cases are too few for a pass. Of 6 processes that grew the metal, it grew it in 3, but all of those are just old cases with one more dose. In 6 that grew an oxide or a nitride, it grew no metal, but nothing else either. For 7 precursors, its temperatures of decomposition were a mean 219 K from the published ones (42% of the absolute temperature; +162 K with its sign), or 120 K (23%; +40 K) if their carbon can become graphite, against 85 K for guessing their median. Many of the published ones are only upper bounds, and one is disputed. On the old cases, which are no test of the changes, it grew the metal in 19 of the 24 that did (RPBE in 4, and rev-vdW-DF2 in 2 if every adsorbate crowds every other), and wrongly in 3 of the 11 that didn't. It was off by 78 K (16%; +58 K) in 18 lowest reported temperatures of growth, against 47 K for guessing, and by 267 K (50%; +255 K) in 8 of decomposition, or 126 K (24%; +37 K) with graphite, against 86 K. Temperatures outside 50 to 650 °C count as those ends, and without graphite 9 of the 15 precursors didn't decompose below 650 °C. Most of the processes that grew the metal burn the ligands of Ru, Rh or Ir, and none confirms the model's growth from a chloride, or of a silicide or an aluminide.", "Against the tabulated enthalpies of 26 whole reactions of 12 precursors (halides, carbonyls and RuO₄), for each molecule of precursor, the mean absolute error was 1.57 eV (47% of the mean size) in rev-vdW-DF2, 1.59 (47%) in r²SCAN+rVV10, 1.94 (57%) in optB88-vdW and 1.76 (52%) in RPBE. Every one was too far uphill in every method, so the methods' spread doesn't show this error. VASP repeated three of them in all but RPBE, and was a further 0.05 to 0.36 eV uphill (2% to 13% of the error). In rev-vdW-DF2, 93 differences between them of over 0.3 eV (5.1 on average) were 15% off, and 95% had the right sign. So rev-vdW-DF2 missed our pass mark (0.5 eV and 15%). For 3 that burn two precursors' ligands, the mean absolute error was 5.53 eV (8.9% of the mean size) in rev-vdW-DF2, 4.46 (7.1%) in r²SCAN+rVV10, 5.67 (9.1%) in optB88-vdW and 4.88 (7.8%) in RPBE. So rev-vdW-DF2 missed our pass mark (the same).", "Against 15 barriers of small molecules on Ru, Rh, Ir and NiAl, derived from measurements (three are those of functionals that match molecular beams, one of them RPBE), the mean absolute error was 0.41 eV (46% of the mean size) in rev-vdW-DF2, 0.50 (55%) in r²SCAN+rVV10, 0.35 (39%) in optB88-vdW and 0.16 (18%) in RPBE. On average rev-vdW-DF2 put the 7 from the gas 0.56 eV (77%) too low, the 5 splittings on the surface 0.29 eV (31%) too low and the 3 recombinations 0.28 eV (22%) too high. In rev-vdW-DF2, 29 differences between them of over 0.2 eV (0.87 on average) were 58% off, and 86% had the right sign. So rev-vdW-DF2 missed our pass mark (0.2 eV and 25%, with differences under 50% off and 85% right in sign). RPBE met it. Trends between faces are barely tested. No measured case had a halogen, a precursor or a large ligand, or was on Mo or a silicide.", "Against 9 binding energies of H, O and small molecules on Ru, Rh and Ir, derived from measurements, the mean absolute error was 0.33 eV (29% of the mean size) in rev-vdW-DF2, 0.49 (43%) in r²SCAN+rVV10, 0.33 (29%) in optB88-vdW and 0.29 (25%) in RPBE. In rev-vdW-DF2, all of them were too strong. RPBE's error is mostly that of NH₃ and two alkanes, which it binds too weakly or not at all. In rev-vdW-DF2, 7 differences between them of over 0.2 eV (0.61 on average) were 25% off, and 100% had the right sign. So rev-vdW-DF2 missed our pass mark (0.2 eV and 25%, with differences under 50% off and 85% right in sign). Trends between faces are barely tested. No measured case had a halogen, a precursor or a large ligand, or was on Mo or a compound."], "this_network": {"fragments": 72, "steps": {"with a saddle": 100, "left out for want of a value": 1}, "layers": 16, "left_out": ["Ni(CH3CH(CH2)NCHCHNCH(CH3)CH3)* → Ni* + CH3CH(CH2)NCHCHNCH(CH3)CH3*"]}, "how_steps_are_given": "Each functional's list is the reaction energy and the barrier (electronic, in eV), and log10 of the rate constant per second at 200, 300 and 400 °C. All are for the bare face, and count from reactants that lie apart, so crowding changes them. A rate is the constant times each reactant's coverage, and a landing's is for one site at its dose's pressure. The bonds and the prefactor are rev-vdW-DF2's, and the prefactor goes with the electronic barrier at 300 °C. The lists of fastest steps rank only scissions, chosen transfers and desorption, and not additions or most other reverse steps, which may be faster.", "cycle": {"simulation": "rev-vdW-DF2's at 200 °C", "outcome": "self-limited growth, off the film's composition, with solid C favoured", "its last cycle's balance for each Ni atom, to two figures, without traces but with side reactions, which an endless supply of gas can make huge": "Ni(iPr-dad)2(g) + Si2H6(g) → NiSi2(s) + 0.87 iPr-dad(g) + 1.1 CH3CHCH2(g) + 1.1 CH2CCH2(g) + 2.3 HCN(g) + 5.3 H2(g)", "route": "One closed route along that cycle's net flows, for one unit of NiSi2. Others run beside it, so its net reaction needn't be the balance.", "net": {"reaction": "Ni(iPr-dad)2(g) + Si2H6(g) → NiSi2(s) + iPr-dad(g) + CH3CHCH2(g) + CH2CCH2(g) + 2 HCN(g) + 5 H2(g)", "electronic energy, and free energy at 200, 300 and 400 °C with each gas at 1 bar, in eV": {"rev-vdW-DF2": [4.95, -1.59, -2.76, -3.93], "r²SCAN+rVV10": [5.5, -1.04, -2.21, -3.38], "optB88-vdW": [5.17, -1.38, -2.55, -3.72], "RPBE": [3.3, -3.24, -4.41, -5.58]}, "agreement": "The functionals agree on the sign at 300 °C, where they differ by up to 2.20 eV, or 74% of its mean size.", "by_other_methods": {"about": "Enthalpy at 298 K, partly from measurement. The gases and the solid's free atoms are in each method, in Gaussians, with rev-vdW-DF2's vibrations. The atoms condense by their elements' measured enthalpies of sublimation (CRC Handbook, 2000), and a compound forms from its elements in rev-vdW-DF2. It has no spin–orbit coupling, whose lowering of a heavy atom would put deposition further downhill. No rate or simulation uses it. Against the tabulated enthalpies of 12 reductions of gaseous halides and oxides by H₂, the mean absolute error was 0.46 eV (20% of the mean size) in ωB97M-V, 0.55 (23%) in ωB97M(2) and 0.35 (15%) in CCSD(T). So ωB97M-V missed our pass mark (0.5 eV and 15%). On the 26 reactions by which the slabs' methods were checked, the mean absolute error was 0.72 eV (21% of the mean size) in ωB97M-V, 0.85 (25%) in ωB97M(2) and 0.32 (9.4%) in CCSD(T). On the 3 that burn ligands, the mean absolute error was 1.68 eV (2.7% of the mean size) in ωB97M-V, 1.68 (2.7%) in ωB97M(2) and 0.32 (2.1%) in CCSD(T) (on the 1 that gave a value). No scored case had Rh or Ir. The double hybrid ωB97M(2) can break down on Ni and Co complexes: it gives 4.0 eV for Ni(CO)4 → Ni + 4 CO, over twice CCSD(T)'s 1.9. No scored case had Co.", "enthalpy_at_25_°C_eV": {"ωB97M-V": 3.42, "ωB97M(2)": 3.74}}}, "doses": [{"dose": "Ni(iPr-dad)2", "sum": "Ni(iPr-dad)2(g) + 2 Si* → NiSi2(s) + iPr-dad(g) + CH2C(CH2)NC* + CH3CHCH2(g) + HCN(g) + 5/2 H2(g)", "steps": [{"step": "Ni(iPr-dad)2(g) → Ni(iPr-dad)2*", "rev-vdW-DF2": [-2.17, 0.0, 3.6, 3.6, 3.6], "r²SCAN+rVV10": [-2.9, 0.0, 3.6, 3.6, 3.6], "optB88-vdW": [-2.31, 0.0, 3.6, 3.6, 3.6], "RPBE": [0.31, 0.31, -6.8, -6.2, -5.7]}, {"step": "Ni(iPr-dad)2* → Ni(CH3CH(CH2)NCHCHNCH(CH3)CH3)(iPr-dad)* + H*", "rev-vdW-DF2": [-0.94, 0.95, 3.3, 4.9, 6.1], "r²SCAN+rVV10": [-0.75, 1.05, 2.3, 4.1, 5.4], "optB88-vdW": [-0.8, 1.01, 2.7, 4.4, 5.7], "RPBE": [-0.04, 0.89, 4.0, 5.5, 6.6], "bonds_at_the_saddle": "C–H 1.73 Å", "log10_prefactor": 13.3}, {"step": "Ni(CH3CH(CH2)NCHCHNCH(CH3)CH3)(iPr-dad)* → Ni(iPr-dad)* + CH3CH(CH2)NCHCHNCH(CH3)CH3*", "rev-vdW-DF2": [-0.7, 0.34, 10.0, 10.7, 11.2], "r²SCAN+rVV10": [-0.8, 0.44, 9.0, 9.8, 10.4], "optB88-vdW": [-0.5, 0.32, 10.3, 10.9, 11.4], "RPBE": [-0.93, 0.1, 12.6, 12.8, 13.0], "bonds_at_the_saddle": "Ni–N 3.01 Å", "log10_prefactor": 13.7}, {"step": "Ni(iPr-dad)* → Ni* + iPr-dad*", "rev-vdW-DF2": [0.12, 0.51, 7.6, 8.6, 9.3], "r²SCAN+rVV10": [0.15, 0.66, 6.0, 7.3, 8.2], "optB88-vdW": [0.07, 0.36, 9.1, 9.8, 10.3], "RPBE": [0.19, 0.19, 10.8, 11.2, 11.5], "bonds_at_the_saddle": "Ni–C 2.92 Å", "log10_prefactor": 13.0}, {"step": "CH3CH(CH2)NCHCHNCH(CH3)CH3* → CH3CH(CH3)NCHCHNC(CH2)CH3* + H*", "rev-vdW-DF2": [-0.37, 0.68, 6.7, 7.7, 8.4], "r²SCAN+rVV10": [-0.46, 0.56, 7.9, 8.7, 9.3], "optB88-vdW": [-0.23, 0.88, 4.6, 6.0, 6.9], "RPBE": [0.0, 1.08, 2.4, 4.1, 5.4], "bonds_at_the_saddle": "C–H 1.59 Å", "log10_prefactor": 13.7}, {"step": "iPr-dad* → iPr-dad(g)", "rev-vdW-DF2": [2.68, 2.68, -7.9, -3.1, 0.3], "r²SCAN+rVV10": [3.12, 3.12, -12.6, -7.0, -3.0], "optB88-vdW": [2.63, 2.63, -7.4, -2.7, 0.6], "RPBE": [0.35, 0.35, 13.0, 13.1, 13.1], "log10_prefactor": 20.4}, {"step": "CH3CH(CH3)NCHCHNC(CH2)CH3* → CH3CH(CH3)NCHCNC(CH2)CH3* + H*", "rev-vdW-DF2": [0.28, 0.87, 6.7, 8.1, 9.1], "r²SCAN+rVV10": [0.37, 0.99, 5.3, 7.0, 8.2], "optB88-vdW": [0.2, 0.81, 7.2, 8.6, 9.5], "RPBE": [-0.32, 0.27, 13.0, 13.1, 13.1], "bonds_at_the_saddle": "C–H 1.50 Å", "log10_prefactor": 15.7}, {"step": "CH3CH(CH3)NCHCNC(CH2)CH3* → CH3CH(CH2)NCHCNC(CH2)CH3* + H*", "rev-vdW-DF2": [0.44, 0.84, 4.1, 5.4, 6.4], "r²SCAN+rVV10": [0.38, 0.79, 4.7, 5.9, 6.7], "optB88-vdW": [0.63, 1.06, 1.7, 3.4, 4.7], "RPBE": [1.05, 1.42, -2.1, 0.3, 2.0], "bonds_at_the_saddle": "C–H 1.64 Å", "log10_prefactor": 12.8}, {"step": "CH3CH(CH2)NCHCNC(CH2)CH3* → CH3C(CH2)NCCHN* + CH3CHCH2*", "rev-vdW-DF2": [-0.38, 1.19, 2.1, 4.3, 5.8], "r²SCAN+rVV10": [-0.41, 1.2, 2.1, 4.2, 5.8], "optB88-vdW": [-0.46, 1.1, 3.1, 5.1, 6.5], "RPBE": [-0.77, 1.05, 3.6, 5.5, 6.9], "bonds_at_the_saddle": "N–C 2.20 Å", "log10_prefactor": 14.8}, {"step": "CH3C(CH2)NCCHN* → CH2C(CH2)NCCHN* + H*", "rev-vdW-DF2": [0.24, 0.72, 6.0, 7.2, 8.0], "r²SCAN+rVV10": [0.22, 0.69, 6.4, 7.5, 8.2], "optB88-vdW": [0.3, 0.81, 5.1, 6.4, 7.3], "RPBE": [0.36, 0.86, 4.6, 6.0, 6.9], "bonds_at_the_saddle": "C–H 1.61 Å", "log10_prefactor": 13.5}, {"step": "CH2C(CH2)NCCHN* → CH2C(CH2)NC* + HCN*", "rev-vdW-DF2": [0.23, 1.15, 2.3, 4.4, 5.8], "r²SCAN+rVV10": [0.15, 1.18, 2.0, 4.1, 5.6], "optB88-vdW": [0.29, 1.23, 1.5, 3.7, 5.3], "RPBE": [0.19, 1.16, 2.2, 4.3, 5.8], "bonds_at_the_saddle": "C–C 1.93 Å", "log10_prefactor": 14.5}, {"step": "CH3CHCH2* → CH3CHCH2(g)", "rev-vdW-DF2": [1.38, 1.38, 3.0, 5.4, 7.0], "r²SCAN+rVV10": [1.55, 1.55, 1.2, 3.9, 5.8], "optB88-vdW": [1.37, 1.37, 3.1, 5.5, 7.1], "RPBE": [0.62, 0.62, 11.1, 12.1, 12.7], "log10_prefactor": 17.5}, {"step": "HCN* → HCN(g)", "rev-vdW-DF2": [1.32, 1.32, 2.8, 5.1, 6.8], "r²SCAN+rVV10": [1.52, 1.52, 0.7, 3.4, 5.3], "optB88-vdW": [1.23, 1.23, 3.7, 5.9, 7.4], "RPBE": [0.69, 0.69, 9.5, 10.6, 11.5], "log10_prefactor": 16.7}, {"step": "2 H* → H2*", "times": "5/2", "rev-vdW-DF2": [-0.04, 0.4, 9.3, 10.1, 10.7], "r²SCAN+rVV10": [-0.05, 0.37, 9.7, 10.4, 10.9], "optB88-vdW": [-0.09, 0.4, 9.4, 10.2, 10.7], "RPBE": [-0.01, 0.47, 8.7, 9.6, 10.2], "bonds_at_the_saddle": "H–H 1.59 Å", "log10_prefactor": 13.7}, {"step": "H2* → H2(g)", "times": "5/2", "rev-vdW-DF2": [0.58, 0.58, 9.0, 9.9, 10.6], "r²SCAN+rVV10": [0.73, 0.73, 7.4, 8.6, 9.5], "optB88-vdW": [0.52, 0.52, 9.7, 10.5, 11.1], "RPBE": [0.37, 0.37, 11.2, 11.7, 12.1], "log10_prefactor": 15.0}, {"step": "Ni* → Ni(s)", "reaction_energy_eV": {"rev-vdW-DF2": -0.06, "r²SCAN+rVV10": -0.2, "optB88-vdW": -0.02, "RPBE": 0.08}}, {"step": "1/2 Ni(s) + Si* → 1/2 NiSi2(s)", "times": "2", "reaction_energy_eV": {"rev-vdW-DF2": -0.05, "r²SCAN+rVV10": -0.16, "optB88-vdW": -0.03, "RPBE": 0.04}}]}, {"dose": "Si2H6", "sum": "CH2C(CH2)NC* + Si2H6(g) → CH2CCH2(g) + HCN(g) + 5/2 H2(g) + 2 Si*", "steps": [{"step": "CH2C(CH2)NC* → CH2CCH2* + CN*", "rev-vdW-DF2": [0.07, 1.39, -0.2, 2.3, 4.0], "r²SCAN+rVV10": [-0.02, 1.46, -1.0, 1.6, 3.5], "optB88-vdW": [0.11, 1.32, 0.5, 2.9, 4.5], "RPBE": [0.05, 1.3, 0.7, 3.1, 4.7], "bonds_at_the_saddle": "N–C 2.20 Å", "log10_prefactor": 14.5}, {"step": "Si2H6(g) → Si2H6*", "rev-vdW-DF2": [-3.0, 0.0, 5.0, 5.0, 4.9], "r²SCAN+rVV10": [-3.45, 0.0, 5.0, 5.0, 4.9], "optB88-vdW": [-2.71, 0.0, 5.0, 5.0, 4.9], "RPBE": [-2.06, 0.0, 5.0, 5.0, 4.9]}, {"step": "CH2CCH2* → CH2CCH2(g)", "rev-vdW-DF2": [1.75, 1.75, -0.7, 2.4, 4.6], "r²SCAN+rVV10": [1.97, 1.97, -3.0, 0.5, 2.9], "optB88-vdW": [1.63, 1.63, 0.6, 3.5, 5.5], "RPBE": [0.88, 0.88, 8.6, 10.1, 11.1], "log10_prefactor": 17.8}, {"step": "Si2H6* → SiH3SiH2* + H*, with no saddle by assumption", "note": "Many starts of Si2H6* fell apart as they relaxed on the learned potential PET-MAD, so the simulation lets it split and rejoin with no saddle, beside any path that has one. DFT didn't test that.", "reaction_energy_eV": {"rev-vdW-DF2": -0.13, "r²SCAN+rVV10": -0.14, "optB88-vdW": -0.1, "RPBE": -0.1}}, {"step": "SiH3SiH2* → SiH2* + SiH3*", "rev-vdW-DF2": [-0.35, 0.37, 9.0, 9.6, 10.0], "r²SCAN+rVV10": [-0.5, 0.41, 8.6, 9.3, 9.7], "optB88-vdW": [-0.21, 0.39, 8.8, 9.4, 9.9], "RPBE": [-0.21, 0.42, 8.4, 9.1, 9.6], "bonds_at_the_saddle": "Si–Si 3.44 Å", "log10_prefactor": 12.9}, {"step": "SiH3* → SiH2* + H*", "rev-vdW-DF2": [0.37, 0.37, 9.9, 10.5, 11.0], "r²SCAN+rVV10": [0.43, 0.43, 9.4, 10.1, 10.7], "optB88-vdW": [0.39, 0.41, 9.6, 10.3, 10.8], "RPBE": [0.35, 0.37, 9.9, 10.5, 11.0], "bonds_at_the_saddle": "Si–H 2.37 Å", "log10_prefactor": 13.8}, {"step": "SiH2* → SiH* + H*", "times": "2", "rev-vdW-DF2": [0.03, 0.34, 10.3, 10.8, 11.2], "r²SCAN+rVV10": [0.02, 0.41, 9.5, 10.2, 10.7], "optB88-vdW": [0.06, 0.37, 9.9, 10.5, 10.9], "RPBE": [-0.06, 0.3, 10.6, 11.1, 11.5], "bonds_at_the_saddle": "Si–H 2.30 Å", "log10_prefactor": 13.8}, {"step": "SiH* → Si* + H*", "times": "2", "rev-vdW-DF2": [-0.02, 0.22, 11.4, 11.7, 12.0], "r²SCAN+rVV10": [0.17, 0.29, 10.7, 11.1, 11.5], "optB88-vdW": [0.01, 0.29, 10.7, 11.2, 11.5], "RPBE": [-0.05, 0.37, 9.9, 10.5, 10.9], "bonds_at_the_saddle": "Si–H 1.91 Å", "log10_prefactor": 13.7}, {"step": "CN* + H* → HCN*", "rev-vdW-DF2": [0.21, 0.71, 5.7, 7.1, 8.0], "r²SCAN+rVV10": [0.29, 0.7, 5.9, 7.2, 8.1], "optB88-vdW": [0.2, 0.74, 5.4, 6.8, 7.8], "RPBE": [0.25, 0.76, 5.3, 6.7, 7.7], "bonds_at_the_saddle": "C–H 1.58 Å", "log10_prefactor": 13.3}, {"step": "HCN* → HCN(g)", "values": "as above"}, {"step": "2 H* → H2*", "times": "5/2", "values": "as above"}, {"step": "H2* → H2(g)", "times": "5/2", "values": "as above"}]}]}, "competing_reactions": {"fastest_steps_of_each_reactant_and_ligand": {"Ni(iPr-dad)2*": [{"step": "Ni(iPr-dad)2* → Ni(CH3CH(CH2)NCHCHNCH(CH3)CH3)(iPr-dad)* + H*", "values": "as above"}, {"step": "Ni(iPr-dad)2* → Ni(iPr-dad)* + iPr-dad*", "rev-vdW-DF2": [-2.4, 1.0, 1.7, 3.7, 5.0], "r²SCAN+rVV10": [-2.36, 1.15, 0.1, 2.4, 3.9], "optB88-vdW": [-2.04, 0.97, 2.0, 3.9, 5.2], "RPBE": [-1.59, 1.26, -1.1, 1.3, 3.0], "bonds_at_the_saddle": "Ni–N 2.58 Å", "log10_prefactor": 12.4}, {"step": "Ni(iPr-dad)2* → Ni(iPr-dad)2(g)", "rev-vdW-DF2": [2.17, 2.17, -3.0, 1.0, 3.8], "r²SCAN+rVV10": [2.9, 2.9, -10.8, -5.4, -1.7], "optB88-vdW": [2.31, 2.31, -4.5, -0.2, 2.7], "RPBE": [-0.31, 0.0, 13.0, 13.1, 13.1], "log10_prefactor": 20.1}], "Si2H6*": [{"step": "Si2H6* → SiH3SiH2* + H*", "rev-vdW-DF2": [-0.13, 0.02, 13.0, 13.1, 13.1], "r²SCAN+rVV10": [-0.14, 0.01, 13.0, 13.1, 13.1], "optB88-vdW": [-0.1, 0.04, 12.9, 12.9, 13.0], "RPBE": [-0.1, 0.03, 12.9, 13.0, 13.0], "bonds_at_the_saddle": "Si–H 2.08 Å", "log10_prefactor": 13.3}, {"step": "Si2H6* → 2 SiH3*", "rev-vdW-DF2": [-0.85, 0.8, 4.6, 6.2, 7.4], "r²SCAN+rVV10": [-1.06, 0.95, 2.9, 4.8, 6.2], "optB88-vdW": [-0.7, 0.67, 5.9, 7.3, 8.3], "RPBE": [-0.66, 0.83, 4.2, 5.9, 7.1], "bonds_at_the_saddle": "Si–Si 3.29 Å", "log10_prefactor": 13.2}, {"step": "Si2H6* → Si2H6(g)", "rev-vdW-DF2": [3.0, 3.0, -14.2, -8.6, -4.7], "r²SCAN+rVV10": [3.45, 3.45, -19.0, -12.5, -8.0], "optB88-vdW": [2.71, 2.71, -11.1, -6.0, -2.5], "RPBE": [2.06, 2.06, -4.2, -0.3, 2.4], "log10_prefactor": 17.8}], "iPr-dad*": [{"step": "iPr-dad* → CH3CH(CH2)NCHCHNCH(CH3)CH3* + H*", "rev-vdW-DF2": [0.76, 1.18, 0.9, 2.9, 4.3], "r²SCAN+rVV10": [0.81, 1.36, -1.0, 1.3, 2.9], "optB88-vdW": [0.74, 1.15, 1.2, 3.1, 4.5], "RPBE": [0.62, 1.18, 0.9, 2.9, 4.3], "bonds_at_the_saddle": "C–H 1.66 Å", "log10_prefactor": 13.2}, {"step": "iPr-dad* → iPr-dad(g)", "values": "as above"}]}, "the_precursor_alone": {"about": "One dose and purge of the precursor on the clean face at 400 °C, in rev-vdW-DF2's simulation.", "gases_given_off_less_taken_up_per_nm2": {"H2(g)": 11, "HCN(g)": 5.1, "Ni(iPr-dad)2(g)": -1.7, "CH3CHCH2(g)": 1.4, "CH2CCH2(g)": 1.3, "iPr-dad(g)": 0.88, "C2H2(g)": 0.14}, "left_on_each_nm2": {"C2*": 3.5, "Ni*": 0.1}, "one_of_its_routes": "12/7 Ni2Si(s) + Ni(iPr-dad)2(g) → 1/7 Ni31Si12(s) + 2 iPr-dad(g)", "steps": [{"step": "Ni(iPr-dad)2(g) → Ni(iPr-dad)2*", "values": "as above"}, {"step": "Ni(iPr-dad)2* → Ni(iPr-dad)* + iPr-dad*", "values": "as above"}, {"step": "Ni(iPr-dad)* → Ni* + iPr-dad*", "values": "as above"}, {"step": "iPr-dad* → iPr-dad(g)", "times": "2", "values": "as above"}, {"step": "Ni* → Ni(s)", "values": "as above"}, {"step": "31/7 Ni2Si(s) → 2/7 Ni31Si12(s) + Si*", "times": "0.3871", "reaction_energy_eV": {"rev-vdW-DF2": 0.79, "r²SCAN+rVV10": 0.94, "optB88-vdW": 0.69, "RPBE": 0.68}}, {"step": "Ni(s) + Si* → NiSi(s)", "reaction_energy_eV": {"rev-vdW-DF2": -0.54, "r²SCAN+rVV10": -0.59, "optB88-vdW": -0.5, "RPBE": -0.42}}, {"step": "31/19 NiSi(s) → 1/19 Ni31Si12(s) + Si*", "times": "0.6129", "reaction_energy_eV": {"rev-vdW-DF2": 0.09, "r²SCAN+rVV10": 0.13, "optB88-vdW": 0.09, "RPBE": -0.04}}]}, "by_thermodynamics": {"about": "Each reactant's most favourable overall reaction by itself or with the film, whatever its rate, among the calculated solids and this network's gases, by rev-vdW-DF2's free energy at 300 °C.", "Ni(iPr-dad)2": {"reaction": "15 Ni2Si(s) + Ni(iPr-dad)2(g) → Ni31Si12(s) + Si3N4(s) + 8 C(s) + 8 CH4(g)", "electronic energy, and free energy at 200, 300 and 400 °C with each gas at 1 bar, in eV": {"rev-vdW-DF2": [-9.31, -14.12, -14.98, -15.81], "r²SCAN+rVV10": [-10.13, -14.93, -15.79, -16.63], "optB88-vdW": [-10.22, -15.02, -15.88, -16.72], "RPBE": [-8.78, -13.59, -14.44, -15.28]}, "agreement": "The functionals agree on the sign at 300 °C, where they differ by up to 1.44 eV, or 9% of its mean size."}, "Si2H6": {"reaction": "2 Ni2Si(s) + Si2H6(g) → 4 NiSi(s) + 3 H2(g)", "electronic energy, and free energy at 200, 300 and 400 °C with each gas at 1 bar, in eV": {"rev-vdW-DF2": [-1.3, -2.25, -2.41, -2.59], "r²SCAN+rVV10": [-1.14, -2.08, -2.25, -2.43], "optB88-vdW": [-1.09, -2.03, -2.2, -2.38], "RPBE": [-0.76, -1.7, -1.87, -2.04]}, "agreement": "The functionals agree on the sign at 300 °C, where they differ by up to 0.54 eV, or 25% of its mean size."}}, "decomposition_in_the_gas": {"method": "Single points in Gaussian bases in our DFT code, on PBE0-D3(BJ) structures, for the single steps that a search with the learned potential OrbMol-v2 found likeliest. Saddles have transition-state theory's rates, and bonds that break without one a ceiling, from rejoining at every collision. The rates are for 10 Pa of the vapour in 100 Pa of N2, and are forward ones alone, so less is lost where the products rejoin. Surfaces, chains and routes of several steps aren't counted, and can be far faster. Against 5 measured rates of silanes' and aluminium alkyls' eliminations at high pressure, the rates were off by a mean factor of 18.1 in ωB97M-V, 19.8 in PBE0-D3(BJ) and 86.0 in r²SCAN-D4. As free-energy barriers, in ωB97M-V, 8 differences between them of over 0.2 eV (0.68 on average) were 29% off, and 100% had the right sign. So ωB97M-V missed our pass mark (tenfold, with differences under 50% off and 85% right in sign). No transition metal's rate was checked, nor the slowing at low pressure. These rates aren't in the simulation.", "Ni(iPr-dad)2": {"fastest_at_400_°C": "Ni(iPr-dad)2 → Ni(iPr-dad) + iPr-dad", "doubts": ["Some of these results are doubtful; see the notes after them."], "log10 of a ceiling on the calculated channels' forward rate per second at 200, 300 and 400 °C": {"ωB97M-V": [-4.8, -0.2, 3.0], "PBE0-D3(BJ)": [-4.6, -0.4, 2.6], "r²SCAN-D4": [-3.1, 0.8, 3.5], "ωB97M(2)": [-3.0, 1.3, 4.3]}, "notes_on_the_results": {"doubts": ["The fastest channel, Ni(iPr-dad)2 → Ni(iPr-dad) + iPr-dad, needs a change of spin, so its real rate may be lower by many powers of ten."]}}, "Si2H6": {"fastest_at_400_°C": "Si2H6 → SiH4 + SiH2", "doubts": ["Some of these results are doubtful; see the notes after them."], "log10 of the calculated channels' forward rate per second at 200, 300 and 400 °C": {"ωB97M-V": [-7.6, -3.8, -1.2], "PBE0-D3(BJ)": [-9.8, -5.4, -2.5], "r²SCAN-D4": [-9.9, -5.5, -2.6], "ωB97M(2)": [-8.0, -4.1, -1.5], "CCSD(T)": [-8.0, -4.1, -1.5]}, "notes_on_the_results": {"doubts": ["This molecule is one of the check's. At 327 °C and high pressure, ωB97M-V's rate for single molecules is 25 times too fast."]}}}}, "simulated_growth": {"about": "Simulated every 25 °C. Growth is the metal's atoms a nm² in the last cycle, and counts from 0.15. It's unlimited, as in chemical vapour deposition, if it's over 30 or if a dose of the precursor by itself still deposits over a quarter as much after 200 to 1,900 s of it, on the shared steps, which lack any traps or routes that this cycle's add. That deposit may then still be changing, by tenfold or more. What one reactant deposits otherwise is named at about that share, and etching is a net loss of the metal. Such rates assume an endless supply of gas. Self-limited growth needn't be saturated, since the cycle may clear the residues that stop a reactant by itself. A window is where growth is self-limited, the metal's share of the deposit is within 9 at.% of the film's, the precursor doesn't go on depositing with its residues, and no foreign solid is named. One is named only if it's favoured at the end of every dose (in unlimited growth, of the precursor's), among the elements and the incomplete set of compounds, nearly all binary, that were calculated. The face also has to hold over one atom a nm² of each of its foreign elements, even if only in whole ligands, so a solid may be favoured within a window too. Of several, the one that gains most for each of its atoms is named, though another may be more stable. Where the cycles swing, and no solid passes that test in all of them, one that passes it in over half of them is named. Wherever growth passed those tests as self-limited, up to five cycles were also run with the precursor's dose 100 times as long, and likewise with that of any co-reactant with Al or Zn. The precursor's part of a deposit is its metal, and that co-reactant's is all the rest. Unless that part was then under 4.5 atoms a nm², or under 7.5 times the usual growth, whole runs followed with the dose 10 and 100 times as long, and one that swings gives its mean. A rise from one length to the next is steep if each usual dose's length adds over 0.15 atoms a nm², and over a quarter of the usual growth. Growth doesn't count as self-limited where that part passes 45 atoms a nm² (80 for the precursor on a metal, with a co-reactant of Si or B, or with one of Al or Zn where the precursor alone deposits under 0.15) with or after a steep rise, even if it then levels off. Where the hundredfold dose gave under 45, but over 13.5 and over 22.5 times the usual growth, a dose 1,000 times as long was run too, which counts only if its own rise is steep. All those runs start from the clean face, which a longer dose can poison sooner, so a rise can be missed. The amounts are given up to 400 °C, and not for the further runs. All four functionals put every checked deposition from a halide, a carbonyl or RuO4 too far uphill, by about half of its enthalpy's mean size, so a lack of growth, or etching, may be false even where they agree.", "doubt": "Any metal from the precursor by itself grows at this compound face's rates, though it would soon cover the face, so such growth may be false. At 250 to 275 °C in optB88-vdW the deposit rises in step with the precursor's dose, though the precursor alone deposits almost nothing. That run has only the shared steps, and may crowd the precursor's own O, N or Si differently, so either result may be false. The precursor's carbon has no sink in the model's main runs, so any that stays shuts the face, and limits the growth by assumption. A lack of deposition by the precursor alone, or a window's upper end, is therefore no sign that it's stable. In the other limit, if its carbon can also become graphite with no barrier, which may be too easy, the precursor alone first goes on depositing at 225 °C in rev-vdW-DF2. Only bare C atoms and chains become graphite, so any other fragments can jam the face, and delay that by over 100 K. Growth counts as self-limited at 425 to 650 °C in r²SCAN+rVV10; 225 °C in optB88-vdW, though it's unlimited at a lower temperature. Only thresholds tell the two apart, so it may still rise in step with the dose. At 225 to 250 °C in optB88-vdW the cycles don't settle, but swing, and their mean is given. Such swings need the model's uniform layer, and may not be real. Near or below the simulated amounts of Si*, DFT's layers rebuild the face or react, so their saturation is unsure, and a real face may go on reacting.", "rev-vdW-DF2": {"outcomes": {"50 to 175 °C": "no growth of Ni2Si, with solid C favoured", "200 °C": "self-limited growth, off the film's composition, with solid C favoured", "225 °C": "unlimited growth, off the film's composition, with solid C favoured; the precursor by itself deposits more if its residues can form Ni3C (which is unstable to its elements at 300 °C, and so stands for an impure film)", "250 °C": "no growth of Ni2Si, with solid C favoured; the precursor by itself deposits more if its residues can form Ni3C (which is unstable to its elements at 300 °C, and so stands for an impure film)", "275 to 650 °C": "no growth of Ni2Si, with solid C favoured"}, "°C": [100, 150, 200, 250, 300, 350, 400], "Ni in a cycle": [0, 0, 0.18, 0, 0, 0, 0], "Si in a cycle": [0.0059, 0.0061, 0.37, 0.0088, 0, 0, 0], "Ni from the precursor alone, with no sink for its carbon": [0, 0.0087, 0.014, 0.0081, 0, 0, 0], "the same if its residues can form solids": [0, 0.0087, 0.015, 0.81, 0, 0, 0], "Ni from the precursor alone, if its residues can form solids, and its carbon graphite, with no barrier": [0, 0.0087, 0.014, 1.5, 6.4, 20, 46], "still_changing_in_the_last_cycle": "125 to 150, 250, 475 to 575 and 625 °C", "earlier_cycles_that_did_grow_where_the_last_doesn't,_if_ten_or_more": {"250 °C": 70, "275 °C": 29, "300 °C": 17}, "C left in broken ligands by its first dose": [6.0, 10, 10, 5.5, 4.2, 8.7, 7.0], "at_175_°C_where_the_cycles_give_no_growth": {"left_on_each_nm2": {"Si*": 15, "CH2C(CH2)NC*": 2.5, "CH2CN*": 0.31, "C2*": 0.28}, "most_limiting_step": "CH2C(CH2)NC* → CH2CCH2* + CN*, in the dose and purge of Si2H6. Its barrier on the bare face is 1.39 eV. Made ten times faster both ways, it raises the growth a few cycles later from 0.022 to 0.11, the most of 24 tried that pile up no residue. Over the last 20 of 200 more cycles the mean growth is 0.13 with that haste, and 0.022 without."}}, "r²SCAN+rVV10": {"outcomes": {"50 to 75 °C": "no growth of Ni2Si, with solid SiC favoured", "100 to 225 °C": "no growth of Ni2Si, with solid C favoured", "250 °C": "self-limited growth, off the film's composition, with solid C favoured", "275 °C": "unlimited growth, off the film's composition, with solid C favoured", "300 °C": "unlimited growth, off the film's composition, with solid C favoured; the precursor by itself deposits more if its residues can form Ni3C (which is unstable to its elements at 300 °C, and so stands for an impure film)", "325 to 350 °C": "no growth of Ni2Si, with solid C favoured", "375 to 400 °C": "no growth of Ni2Si, with solid SiC favoured", "425 to 625 °C": "self-limited growth, off the film's composition, with solid C favoured", "650 °C": "self-limited growth, off the film's composition, with solid C favoured; the precursor by itself deposits more if its residues can form Ni3C (which is unstable to its elements at 300 °C, and so stands for an impure film)"}, "°C": [100, 150, 200, 250, 300, 350, 400], "Ni in a cycle": [0, 0, 0.0052, 0.53, 2.5, 0.011, 0.031], "Si in a cycle": [0, 0, 0.01, 1.1, 5.0, 0.022, 0.062], "Ni from the precursor alone, with no sink for its carbon": [0, 0, 0, 0.13, 2.1, 0, 0], "the same if its residues can form solids": [0, 0, 0, 0.13, 2.6, 0, 0], "Ni from the precursor alone, if its residues can form solids, and its carbon graphite, with no barrier": [0, 0, 0, 0.16, 3.5, 20, 230], "earlier_cycles_that_did_grow_where_the_last_doesn't,_if_ten_or_more": {"325 °C": 24, "375 °C": 10, "400 °C": 21}, "C left in broken ligands by its first dose": [5.9, 11, 13, 12, 7.6, 11, 15], "at_225_°C_where_the_cycles_give_no_growth": {"left_on_each_nm2": {"Si*": 15, "CH2C(CH2)NC*": 2.5, "CH2CN*": 0.53, "C2*": 0.41}, "most_limiting_step": "CH2C(CH2)NC* → CH2CCH2* + CN*, in the dose and purge of Si2H6. Its barrier on the bare face is 1.46 eV. Made ten times faster both ways, it raises the growth a few cycles later from 0.061 to 0.25, the most of 29 tried that pile up no residue. Over the last 20 of 200 more cycles the mean growth is 0.27 with that haste, and 0.061 without."}}, "optB88-vdW": {"outcomes": {"50 to 150 °C": "no growth of Ni2Si, with solid C favoured", "175 °C": "self-limited growth, off the film's composition, with solid C favoured", "200 °C": "unlimited growth, off the film's composition, with solid C favoured", "225 °C": "self-limited growth, off the film's composition, with solid C favoured", "250 °C": "growth, off the film's composition, with solid C favoured; the deposit rises steeply with a longer dose of Ni(iPr-dad)2, to several layers", "275 °C": "growth, off the film's composition, with solid C favoured; a dose converts or removes nearly all of the main solid within reach, so the amounts may depend on that assumed depth; the deposit rises steeply with a longer dose of Ni(iPr-dad)2, to several layers", "300 °C": "unlimited growth, off the film's composition, with solid C favoured; a dose converts or removes nearly all of the main solid within reach, so the amounts may depend on that assumed depth", "325 to 400 °C": "unlimited growth, off the film's composition, with solid C favoured", "425 °C": "unlimited growth, off the film's composition, with solid C favoured; the precursor by itself deposits more if its residues can form Ni3C (which is unstable to its elements at 300 °C, and so stands for an impure film)", "450 to 500 °C": "unlimited growth, off the film's composition, with solid C favoured; a dose converts or removes nearly all of the main solid within reach, so the amounts may depend on that assumed depth; the precursor by itself deposits more if its residues can form Ni3C (which is unstable to its elements at 300 °C, and so stands for an impure film)", "525 °C": "unlimited growth, off the film's composition, with solid C favoured; the precursor by itself deposits more if its residues can form Ni3C (which is unstable to its elements at 300 °C, and so stands for an impure film)", "550 to 575 °C": "unlimited growth, off the film's composition, with solid C favoured", "600 to 650 °C": "unlimited growth, off the film's composition, with solid C favoured; the precursor by itself deposits more if its residues can form Ni3C (which is unstable to its elements at 300 °C, and so stands for an impure film)"}, "°C": [100, 150, 200, 250, 300, 350, 400], "Ni in a cycle": [0, 0.025, 0.54, 0.36, 43, 160, 250], "Si in a cycle": [0, 0.049, 1.1, 0.73, 87, 330, 510], "Ni from the precursor alone, with no sink for its carbon": [0.0063, 0, 0.29, 0, 0, 160, 250], "Ni from the precursor alone, if its residues can form solids, and its carbon graphite, with no barrier": [0.0063, 0, 0.21, 0, 0, 180, 350], "atoms a nm² in a cycle with longer doses of Ni(iPr-dad)2": {"225 °C": {"times as long": [1, 10, 100], "Ni": [0.17, 1.3, 8.9], "Si": [0.35, 2.5, 18]}, "250 °C": {"times as long": [1, 10, 100], "Ni": [0.36, 13, 140], "Si": [0.73, 26, 270]}, "275 °C": {"times as long": [1, 10, 100], "Ni": [14, 120, 990], "Si": [28, 230, 2000]}}, "still_changing_in_the_last_cycle": "75 and 150 to 200 °C", "where_the_layer_swings_from_cycle_to_cycle_so_that_the_last_ones'_mean_is_given": "225 to 250 °C", "C left in broken ligands by its first dose": [5.6, 11, 11, 8.3, 3.6, 2.5, 2.7], "at_150_°C_where_the_cycles_give_no_growth": {"left_on_each_nm2": {"Si*": 15, "CH2C(CH2)NC*": 2.4, "CH2CN*": 0.27, "CH2C(CH2)NCCHN*": 0.24}, "most_limiting_step": "CH2C(CH2)NC* → CH2CCH2* + CN*, in the dose and purge of Si2H6. Its barrier on the bare face is 1.32 eV. Made ten times faster both ways, it raises the growth a few cycles later from 0.024 to 0.082, the most of 22 tried that pile up no residue. Over the last 20 of 200 more cycles the mean growth is 0.075 with that haste, and 0.022 without."}}, "RPBE": {"outcomes": {"50 to 650 °C": "no growth of Ni2Si"}, "°C": [100, 150, 200, 250, 300, 350, 400], "Ni in a cycle": [0, 0, 0, 0, 0, 0, 0], "Si in a cycle": [0, 0, 0, 0, 0, 0, 0], "Ni from the precursor alone, with no sink for its carbon": [0, 0, 0, 0, 0, 0, 0], "Ni from the precursor alone, if its residues can form solids, and its carbon graphite, with no barrier": [0, 0, 0, 0, 0, 0, 0], "C left in broken ligands by its first dose": [0, 0, 0, 0, 0, 0, 0], "at_400_°C_where_the_cycles_give_no_growth": {"left_on_each_nm2": {"Si*": 15}}}, "rev-vdW-DF2, if every adsorbate crowds every other": {"50 to 325 °C": "no growth of Ni2Si", "350 °C": "no growth of Ni2Si; the precursor by itself deposits more if its residues can form Ni3C (which is unstable to its elements at 300 °C, and so stands for an impure film)", "375 to 500 °C": "no growth of Ni2Si", "525 to 600 °C": "no growth of Ni2Si; the precursor by itself deposits more if its residues can form Ni3C (which is unstable to its elements at 300 °C, and so stands for an impure film)", "625 to 650 °C": "no growth of Ni2Si"}}, "one_simulated_cycle": {"about": "Cycle 100 of rev-vdW-DF2's simulation at 200 °C, on each nm². Only the largest amounts are given.", "doses": [{"dose": "Ni(iPr-dad)2", "gases_given_off_less_taken_up": {"H2(g)": 0.41, "HCN(g)": 0.25, "Ni(iPr-dad)2(g)": -0.18, "iPr-dad(g)": 0.16, "CH3CHCH2(g)": 0.11, "CH2CCH2(g)": 0.058}, "left_after_its_purge": {"Si*": 15, "CH2C(CH2)NC*": 1.5, "C2*": 1.2, "CHC*": 0.46, "CH2CN*": 0.18, "CH3CH(CH2)NCHCNC(CH2)CH2*": 0.18}, "change_in_solids": {"NiSi2(s)": 0.17}}, {"dose": "Si2H6", "gases_given_off_less_taken_up": {"H2(g)": 0.56, "Si2H6(g)": -0.18, "HCN(g)": 0.16, "CH2CCH2(g)": 0.15, "CH3CHCH2(g)": 0.091}, "left_after_its_purge": {"Si*": 15, "CH2C(CH2)NC*": 1.4, "C2*": 1.2, "CHC*": 0.43, "CN*": 0.24, "CH2CN*": 0.17}, "change_in_solids": {}}]}, "simulated_window_up_to_400_°C": {"rev-vdW-DF2": "none", "r²SCAN+rVV10": "none", "optB88-vdW": "none", "RPBE": "none", "agreement": "No functional has one.", "rev-vdW-DF2, if every adsorbate crowds every other": "none", "rev-vdW-DF2, if the steps whose tops weren't found have no barrier": "none", "self-limited growth, without the window's other conditions": {"rev-vdW-DF2": "200 °C", "r²SCAN+rVV10": "250 °C", "optB88-vdW": "175 and 225 °C", "RPBE": "none"}}}